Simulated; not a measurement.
{"formula": "GdCo2Si2", "space_group": "I4/mmm", "property": "magnetic moments under pressure", "method": {"name": "r²SCAN, from cells of slightly less and more volume with the shape and atoms relaxed, at 0 K", "program": "dft", "known_error": "In our tests of r²SCAN on three strongly magnetic metals, the net moment's fall with pressure was within 12% of the measured one in two of them, but three times too small in YFe₂, and in 29 crystals whose d ln m/d ln V was 1 or more, another meta-GGA found no magnetic order in half, and typically differed by a factor of two in the rest."}, "notes": ["The remaining notes are on the crystal's structure and ground state.", "r²SCAN can choose the wrong magnetic order in a metal."], "values": {"log_moment_slope_with_log_volume": -0.05, "hydrostatic_bulk_modulus_GPa": 151}, "structure": {"cell": {"a": 3.863, "c": 9.795}, "sites": [["Gd", "2a", 0, 0, 0], ["Co", "4d", 0, 0.5, 0.25], ["Si", "4e", 0, 0, 0.3696]], "relaxed_in": "r²SCAN", "starting_structure": "a calculated one from the Materials Project"}, "ground_state": {"method": "r²SCAN", "program": "dft", "energy_above_hull_meV_per_atom": 0, "magnetic_order": "antiferromagnetic"}, "notes_on_the_results": {"notes": ["With 2% less and more volume (steps of 0.02 in ln V), and the shape and atoms relaxed, in the same magnetic order, the pressure changes by +3.16 and −2.87 GPa, which is a bulk modulus of 151 GPa. Each 1% of volume changes a by 0.30% and c by 0.41%.", "The integral of the spin density's size, which is 1.54 μB per atom, changes by +0.10% when squeezed and by −0.11% when stretched, so d ln m/d ln V is −0.05."]}, "run_times": {"this_property": ["r²SCAN relaxation in a fixed cell, 5 runs (10 atoms, 588 k-points, spin-polarised): from 13 s (1 step) to 46 s (3 steps) on 16 vCPUs (AMD EPYC), summing to 1.9 min."]}}